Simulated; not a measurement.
{"formula": "YAsS", "space_group": "Pnma", "property": "phonon-limited electrical resistivity", "method": {"name": "An attempt at harmonic phonons and their coupling to the electrons by linear response in r²SCAN, without spin–orbit coupling", "program": "dft", "known_error": "In our tests it gave 0.35 to 1.6 times the measured resistivities of 37 compounds, and typically 0.85 times."}, "caution": "The crystal's structure or ground state is in some doubt; see the notes after the results.", "values": {"resistivity_300K_microohm_cm": null}, "structure": {"cell": {"a": 17.017, "b": 3.816, "c": 3.847}, "sites": [["Y", "4c", 0.1457, 0.25, 0.2354], ["As", "4c", 0.0013, 0.25, 0.7179], ["S", "4c", 0.313, 0.25, 0.2379]], "relaxed_in": "r²SCAN", "starting_structure": "a calculated one from the Open Quantum Materials Database"}, "ground_state": {"method": "r²SCAN", "program": "dft", "energy_above_hull_meV_per_atom": 0, "magnetic_order": "none"}, "notes_on_the_results": {"notes": ["No value is given. On its mesh of k-points, and without spin–orbit coupling, r²SCAN gives it a gap of about 0.7 eV, so the linear response wasn't started. The crystal may be a semiconductor, or a semimetal whose small pockets that mesh misses.", "The remaining notes are on the crystal's structure and ground state.", "The ground state's bands, in r²SCAN, touch or overlap only slightly, and that functional can close a real gap."]}, "run_times": {"this_property": ["r²SCAN single point, 3 runs (12 atoms): from 10 s (40 k-points) to 25 s (192 k-points) on 4 vCPUs (Intel Xeon), summing to 52 s.", "r²SCAN relaxation (12 atoms, 72 k-points, 5 steps): 19 s on 4 vCPUs (Intel Xeon).", "r²SCAN relaxation (12 atoms, 160 k-points, 5 steps): 13 s on 16 vCPUs (Intel Xeon).", "Together these used 8.2 vCPU-minutes."]}}